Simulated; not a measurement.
{"formula": "YBi(AsO4)2", "space_group": "I-4m2", "property": "electric field gradients and quadrupole couplings", "method": {"name": "r²SCAN", "program": "dft", "known_error": "In our tests on 74 crystals, 83 quadrupole couplings of various elements lay typically 10% from the measured ones, and within 25% four times in five, though small ones can be far off."}, "notes": ["The gradients are for atoms at rest. Vzz is the tensor's principal value of largest size. A coupling is the size of eQVzz/h, for the isotope's tabulated quadrupole moment Q (Stone, IAEA, INDC(NDS)-0833, 2021, and for Bi arXiv:2503.19488). A site's number counts its element's sites in the structure's order. The gradients are calculated with harder PAW data than usual, which can change the gradients at elements other than Bi by about a tenth.", "Spin–orbit coupling is left out, which can move the gradients at and beside Bi. In our tests it moved some heavy elements' by next to nothing, and Bi's in Bi₂Se₃ by over half.", "The remaining notes are on the crystal's structure and ground state.", "With spin–orbit coupling a gap in r²SCAN is usually too narrow, so it needn't be nearer the real one than the gap without."], "structure": {"cell": {"a": 7.176, "c": 6.371}, "sites": [["Y", "2a", 0, 0, 0], ["Bi", "2c", 0, 0.5, 0.25], ["As", "2b", 0, 0, 0.5], ["As", "2d", 0, 0.5, 0.75], ["O", "8i", 0.1764, 0, 0.676], ["O", "8i", 0.3171, 0, 0.0825]], "relaxed_in": "r²SCAN", "starting_structure": "a calculated one, made by putting other elements into a structure from the Materials Project or the Crystallography Open Database and relaxing it with the learned potential PET-OMat"}, "values": {"sites": {"Y": {"Vzz_1e21_V_per_m2": -2.54, "asymmetry": 0.0}, "Bi": {"Vzz_1e21_V_per_m2": -8.19, "asymmetry": 0.0, "Vzz_axis": "along c", "isotope": "209Bi", "quadrupole_coupling_size_MHz": 83.6, "highest_NQR_line_MHz": 13.9}, "As1": {"Vzz_1e21_V_per_m2": -5.05, "asymmetry": 0.0, "isotope": "75As", "quadrupole_coupling_size_MHz": 38.0, "highest_NQR_line_MHz": 19.0}, "As2": {"Vzz_1e21_V_per_m2": -2.64, "asymmetry": 0.0, "isotope": "75As", "quadrupole_coupling_size_MHz": 19.8, "highest_NQR_line_MHz": 9.92}, "O1": {"Vzz_1e21_V_per_m2": 13.2, "asymmetry": 0.17, "isotope": "17O", "quadrupole_coupling_size_MHz": 8.19, "highest_NQR_line_MHz": 2.44}, "O2": {"Vzz_1e21_V_per_m2": 12.6, "asymmetry": 0.25, "isotope": "17O", "quadrupole_coupling_size_MHz": 7.77, "highest_NQR_line_MHz": 2.3}}}, "ground_state": {"method": "r²SCAN", "program": "dft", "energy_above_hull_meV_per_atom": 13, "magnetic_order": "none"}, "notes_on_the_results": {"notes": ["By Löwdin's projections, Bi's p orbital along the axis of Vzz holds 0.48 electrons, and the two across it 0.46 each on average. These counts move charge from anions to cations, so they compare only between sites with like neighbours, and to about 0.03 electron. In our tests an imbalance of under 0.2 electron followed the gradient poorly.", "The remaining notes are on the crystal's structure and ground state.", "Without spin–orbit coupling, a wide gap in r²SCAN of an oxide of Bi is typically within about 10% of the measured edge of absorption."]}, "run_times": {"this_property": ["r²SCAN single point with electric field gradients (12 atoms, 256 k-points, 800 eV cutoff): 25 s on 4 vCPUs (AMD EPYC).", "r²SCAN single point (12 atoms, 256 k-points): 19 s on 4 vCPUs (AMD EPYC).", "Together these used 2.9 vCPU-minutes."]}}